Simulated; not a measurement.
{"formula": "ZrO2", "space_group": "Pca2_1", "property": "quasiparticle band gap", "method": {"name": "G₀W₀ from r²SCAN, without phonons or spin–orbit coupling, but for the values that name the coupling", "program": "dft", "known_error": "In our tests on 47 oxides of early transition metals, G₀W₀ from r²SCAN was nearly always too wide: by 0.3 eV on average against ten band gaps, and by 1.2 against 37 edges of absorption. With Ti, V or Cr that is probably partly because our basis is incomplete."}, "notes": ["For the gap with spin–orbit coupling, each band edge is moved as the coupling moves it in r²SCAN.", "Excitons absorb light below this gap: by some tens of meV in a covalent semiconductor, by up to several tenths of an eV in an oxide, and by 1 to 4 eV where molecular ions or separate groups, such as NO₂⁻ or VO₄³⁻, hold them.", "The DFT code gives the quasiparticle levels, and our own scripts extrapolate them in plane waves and k-points and interpolate them onto a denser mesh of k-points.", "Coordinates of k are in the reciprocal axes of the conventional cell."], "structure": {"cell": {"a": 5.287, "b": 5.073, "c": 5.098}, "sites": [["Zr", "4a", 0.0306, 0.2335, 0], ["O", "4a", 0.1341, 0.4322, 0.3584], ["O", "4a", 0.2294, 0.9636, 0.7512]], "relaxed_in": "r²SCAN", "starting_structure": "a calculated one from the Materials Project"}, "values": {"band_gap_eV": 5.82, "gap_type": "indirect", "valence_top_at": "Γ", "conduction_bottom_at": "near k = (0.27, 0.44, 0.39)", "least_direct_gap_eV": 5.97, "least_direct_gap_at": "zone-boundary point k = (0, 0.5, 0)", "numerical_error_eV": 0.08, "quasiparticle_weight_at_valence_top": 0.76, "quasiparticle_weight_at_conduction_bottom": 0.81, "gap_between_the_same_states_in_r²SCAN_eV": 4.4, "gap_between_the_same_states_with_bare_exchange_eV": 15.1, "band_gap_with_spin_orbit_eV": 5.8, "least_direct_gap_with_spin_orbit_eV": 5.97}, "measured": ["Measured on ZrO2 (phase not stated): band gap 5.8 eV (indirect).", "Measured on ZrO2 (phase not stated): band gap 5.8 eV.", "Measured on ZrO2 (monoclinic, P21/c): smallest direct gap 5.3 eV (electron energy loss spectroscopy)."], "ground_state": {"method": "r²SCAN", "program": "dft", "energy_above_hull_meV_per_atom": 17, "band_gap_eV": 4.4, "magnetic_order": "none"}, "notes_on_the_results": {"notes": ["On 32 k-points, with the screening and the empty bands cut off at 100 eV, G₀W₀'s gap is an unconverged 5.48 eV. Extrapolating the mesh, from 16 and 32 points, changes that by 0.00 eV. Extrapolating the basis, by runs with harder PAW files and cutoffs of up to 260 eV on a coarser mesh, and by a remainder that is fitted to higher cutoffs in small cells, changes it by +0.34 eV. An edge lies between the mesh's points, where the correction is interpolated. The numerical error is about ±0.08 eV, mostly from the basis.", "Spin–orbit coupling changes r²SCAN's gap by under 0.02 eV.", "The remaining notes are on the crystal's structure and ground state.", "The crystal lies 17 meV per atom above another structure of this formula, a measured one (COD 2300296) in space group P2_1/c."]}, "run_times": {"this_property": ["G₀W₀@r²SCAN quasiparticle energies with their ground state, 6 runs (12 atoms): from 58 s (4 k-points, 358 bands, 100 eV screening cutoff) to 13 min (4 k-points, 1,350 bands, 260 eV screening cutoff) on 4 vCPUs, summing to 31 min.", "r²SCAN single point with band energies, 2 runs (12 atoms, 72 k-points): 7 s (bands at 3 k-points) and 10 s (bands at 6 k-points) on 4 vCPUs (AMD EPYC).", "r²SCAN+SOC single point with band energies (12 atoms, 72 k-points, with a search for the band edges): 2.0 min on 16 vCPUs (Intel Xeon).", "Together these used 2.6 vCPU-hours."]}}